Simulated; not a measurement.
{"step": "HCOOH* → HCOO* + H*", "covered_by": "Cl*, 8 in the cell, or 7.2 a nm²", "face": "Mo(321)", "about": "Part of a network of reactions for the thermal atomic layer deposition of Mo on itself. The slab was cut from the crystal at rev-vdW-DF2's lattice (a = 3.149 Å), and is 8.2 Å thick, with its lowest 45% of atoms held. It has narrow (110) terraces, between close-packed steps. In rev-vdW-DF2's tests of this slab with Cl, CO and an adatom, a finer k-mesh than the energies' moved an energy of adsorption by up to 0.02 eV (0.9%), a wider cell (where the site was the same) by 0.010 eV (0.5%), and more held layers by 0.007 eV (0.4%), where the percentages are of those energies' mean size.", "method": "Plane-wave PAW DFT in our DFT code. rev-vdW-DF2 made the structures and vibrations, from starts that learned potentials proposed, and r²SCAN+rVV10, optB88-vdW and RPBE are single points on those structures. optB88-vdW is close kin to rev-vdW-DF2, so their agreement shows little. RPBE has no dispersion, so it binds large fragments too weakly, to the slab and to each other. A star marks what is adsorbed. Energies are electronic, with no zero-point energy unless they say so. PET-MAD ran with D3 dispersion. The slab is Mo66, with its lowest 30 atoms held, in a cell of 1.11 nm² by 25 Å, with a dipole correction. Its k-mesh is 2×2 shifted for structures and 3×3 for energies, which are extrapolated from a Gaussian smearing of 0.2 eV. Each energy had a search for lower electronic states. rev-vdW-DF2's also tested for a magnet, and the other methods have spin only where it found one. In a bond or a structure the slab's atoms are marked (s) and the layer's (l), and z is from the slab's highest atom under the layer alone. Atoms count as bonded within 1.22 times the sum of their covalent radii plus 0.1 Å, and hollows of different stacking aren't told apart. Wavenumbers are with the slab held still, so by the reduced mass the stretch of a bond to one of its atoms is too low, by up to about half where that atom is much the lighter. The layer is held still too, so the stretch of a heavy atom's bond to one of its light atoms can be several times too low. The layer's copies are spectators, and whatever the equation names is added to them. Every structure has that same count, which stay whole on the slab but are arranged anew, and its energy is taken against the layer alone, as its own search arranged it, which needn't be the lowest way. What is added can squeeze the spectators into the rest of a small cell, which can cost more than on a wide face at this coverage. Only a metal atom that is added, bare or in a complex, may bond to spectators, and not if one of its ligands is their like. Any other bond to one counts as another species, and so as another step. Whether such a layer would form, or last at a process's temperature, isn't tested here. Each reactant and product is at its lowest found, in a cell of its own with the whole layer.", "the_layer_alone_in_rev-vdW-DF2": {"copies_by_their_bonds": {"Cl to 2 Mo": 5, "Cl to 3 Mo": 3}}, "search": "The learned potential PET-MAD began 18 scans and 40 guesses with the bonds half made, tried tops in 64 further arrangements of the spectators, and refined the lowest. DFT tried 3 of its lowest paths, and a lower one may exist. Moves between sites, of the spectators too, are taken to be faster than the step.", "known_errors": ["Against 15 barriers of small molecules on Ru, Rh, Ir and NiAl, derived from measurements (three are those of functionals that match molecular beams, one of them RPBE), the mean absolute error was 0.41 eV (46% of the mean size) in rev-vdW-DF2, 0.50 (55%) in r²SCAN+rVV10, 0.35 (39%) in optB88-vdW and 0.16 (18%) in RPBE. On average rev-vdW-DF2 put the 7 from the gas 0.56 eV (77%) too low, the 5 splittings on the surface 0.29 eV (31%) too low and the 3 recombinations 0.28 eV (22%) too high. In rev-vdW-DF2, 29 differences between them of over 0.2 eV (0.87 on average) were 58% off, and 86% had the right sign. So rev-vdW-DF2 missed our pass mark (0.2 eV and 25%, with differences under 50% off and 85% right in sign). RPBE met it. Trends between faces are barely tested. No measured case had a halogen, a precursor or a large ligand, or was on Mo or a silicide.", "That check is of clean faces. Among spectators only two values were checked, water's binding among O on Ru and CO's barrier to burning among O on Rh (with 0.44 of a layer, against the measured 0.5), and the mean absolute error was 0.18 eV (20% of the mean size) in rev-vdW-DF2, 0.33 (37%) in r²SCAN+rVV10, 0.18 (21%) in optB88-vdW and 0.27 (30%) in RPBE. These are too few for a pass.", "A lower arrangement may exist. A fragment that is no step's reactant has seldom had such a start.", "Of 161 random states and tops on covered faces, a search twice as long from another seed found one lower by over 0.1 eV for 29 (18%), by 1.12 eV at most, and only a higher one for 25. It found one for 1 of the 2 that had none.", "In 14 random cases with no spin in the narrower cells, VASP's r²SCAN+rVV10 gave the saddles' heights over their two ends within 0.008 eV of this program's on average (1.0% of their mean size), and 0.04 eV at worst."], "outcome": "The top is a saddle that was converged on DFT's forces, with a negative curvature along its mode. DFT relaxations from its two sides gave the structures before and after it. Those could stop at 0.05 eV/Å, so either may be a shelf and no true minimum.", "top_above_the_reactants_eV": {"covered": {"rev-vdW-DF2": 0.35, "r²SCAN+rVV10": 0.49, "optB88-vdW": 0.31, "RPBE": -0.02, "range": "0.51 eV, 174% of their mean size (0.18 eV without RPBE)"}, "clean": {"rev-vdW-DF2": 0.6, "r²SCAN+rVV10": 0.63, "optB88-vdW": 0.69, "RPBE": 1.07}}, "top_above_the_free_molecule_eV": {"covered": {"rev-vdW-DF2": -0.69, "r²SCAN+rVV10": -0.9, "optB88-vdW": -0.71, "RPBE": 0.33, "range": "1.23 eV, 187% of their mean size (0.21 eV without RPBE)", "signs": "differ, but only by RPBE's"}, "clean": {"rev-vdW-DF2": -1.16, "r²SCAN+rVV10": -1.42, "optB88-vdW": -1.07, "RPBE": 0.0}}, "top_above_the_products_eV": {"covered": {"rev-vdW-DF2": 1.17, "r²SCAN+rVV10": 1.28, "optB88-vdW": 1.12, "RPBE": 0.88, "range": "0.40 eV, 36% of their mean size (0.16 eV without RPBE)"}, "clean": {"rev-vdW-DF2": 2.0, "r²SCAN+rVV10": 2.12, "optB88-vdW": 2.18, "RPBE": 2.55}}, "reaction_energy_eV": {"covered": {"rev-vdW-DF2": -0.82, "r²SCAN+rVV10": -0.79, "optB88-vdW": -0.81, "RPBE": -0.9, "range": "0.11 eV, 13% of their mean size (0.03 eV without RPBE)", "signs": "agree"}, "clean": {"rev-vdW-DF2": -1.4, "r²SCAN+rVV10": -1.49, "optB88-vdW": -1.49, "RPBE": -1.48}}, "rise_of_the_top_from_the_clean_face_eV": {"rev-vdW-DF2": 0.47, "r²SCAN+rVV10": 0.52, "optB88-vdW": 0.37, "RPBE": 0.32, "range": "0.20 eV, 48% of their mean size (0.15 eV without RPBE)", "signs": "agree"}, "rates": {"about": "By transition-state theory, at kT/h over the highest in free energy of the top and the two sides, with no tunnelling, diffusion or count of equivalent paths. Where two fragments meet, a constant is per site, and is to be multiplied by both coverages. The adsorbate's atoms vibrate harmonically on a rigid slab, with imaginary modes and those under 50 cm⁻¹ raised to that, which understates the entropy of what is loosely bound. They leave out the layer's own vibrations and the entropy of its arrangements.", "°C": [200, 300, 400], "forward": {"rev-vdW-DF2_zero_point_change_to_the_top_eV": -0.14, "rev-vdW-DF2_prefactor_over_the_top_at_300_°C_per_s": "5.1e+13", "log10_rate_constant_per_s": {"rev-vdW-DF2": [11.4, 11.9, 12.2], "r²SCAN+rVV10": [9.9, 10.7, 11.2], "optB88-vdW": [11.9, 12.3, 12.6], "RPBE": [13.0, 13.1, 13.1], "range": [3.1, 2.4, 1.9], "range_without_RPBE": [2.0, 1.6, 1.4]}}, "backward": {"rev-vdW-DF2_zero_point_change_to_the_top_eV": -0.09, "rev-vdW-DF2_prefactor_over_the_top_at_300_°C_per_s": "2.3e+13", "log10_rate_constant_per_s": {"rev-vdW-DF2": [1.7, 3.8, 5.3], "r²SCAN+rVV10": [0.5, 2.8, 4.5], "optB88-vdW": [2.3, 4.3, 5.7], "RPBE": [2.4, 4.3, 5.6], "range": [1.9, 1.5, 1.2], "range_without_RPBE": [1.8, 1.5, 1.2]}}, "from_the_gas": {"about": "Of an ideal gas that is trapped at every collision, and then either leaves or takes this step, on 15 sites a nm². It assumes a free way to where the path begins, which may be a ready hole in the layer, so the real chance may be orders of magnitude lower.", "collisions_per_site_and_s_at_10_Pa": [12000.0, 11000.0, 10000.0], "log10_chance_per_collision_if_the_way_in_is_free": {"rev-vdW-DF2": [0.0, 0.0, 0.0], "r²SCAN+rVV10": [0.0, 0.0, 0.0], "optB88-vdW": [0.0, 0.0, 0.0], "RPBE": [-9.0, -8.2, -7.6], "range": [9.0, 8.2, 7.6], "range_without_RPBE": [0.0, 0.0, 0.0]}}}, "in_rev-vdW-DF2": {"apart": {"HCOOH*": "O to 3 Mo; C to 3 Mo; O to 1 Mo", "H*": "H to 3 Mo", "HCOO*": "O to 1 Mo (×2)"}, "along_the_path": {"before": {"eV_against_the_top_on_the_structures_mesh": -0.11, "parting_O4–H5_Å": 1.02, "bonded": "O to 2 Mo"}, "top": {"eV_against_the_top_on_the_structures_mesh": 0.0, "parting_O4–H5_Å": 1.24, "bonded": "O to 2 Mo"}, "after": {"eV_against_the_top_on_the_structures_mesh": -1.09, "parting_O4–H5_Å": 3.39, "bonded": "O to 2 Mo; H to 3 Mo"}}, "at_the_top": {"bonds_to_the_slab_Å": {"O1–Mo(s)": [2.19, 2.3]}, "own_bonds_Å": {"O1–C2": 1.28, "C2–H3": 1.1, "C2–O4": 1.26, "O4–H5": 1.24}, "bader_charge_e": -0.37, "bader_charges_e": {"O1": -1.18, "C2": 1.54, "H3": 0.12, "O4": -1.06, "H5": 0.2}, "work_function_eV": {"the_layer_alone": 5.08, "with_it": 4.71}, "wavenumbers_cm-1": "1117i 96 108 174 239 299 339 679 726 952 1148 1278 1310 1544 3003", "to_the_nearest_spectators_Å": ["H5–Cl(l) 2.91", "O1–Cl(l) 2.95", "O1–Cl(l) 3.01"], "structure_Å": "O1 0.00 0.00 1.73; C2 -0.70 -0.77 2.49; H3 -1.11 -0.34 3.41; O4 -0.95 -1.98 2.21; H5 -0.71 -2.12 1.01; Mo(s) -0.84 1.14 -0.08; Mo(s) 1.05 -0.75 -0.04; Cl(l) 0.22 -4.86 0.70; Cl(l) 2.83 -0.85 1.66; Cl(l) -1.19 2.77 1.71"}}, "notes": ["In RPBE the reactant lies above the free molecule at this structure, so barriers and rates from that state mean little there."], "doubts": ["The barrier to getting through the layer from the gas has no estimate here, and may be what limits this step."], "run_times": ["a search for a fragment's layers with the learned potential PET-MAD (84 atoms): 1,745 s on 16 vCPUs (AMD EPYC).", "anneals by molecular dynamics, and relaxations with a learned potential, and not DFT (74 atoms): 164 s on one shared H100.", "relaxations with a learned potential, and not DFT (74 atoms): 1 s on one shared H100.", "rev-vdW-DF2 relaxation of a slab in our DFT code, 5 runs (74 atoms): 88 to 108 s each on 16 vCPUs (AMD EPYC, Intel Xeon).", "rev-vdW-DF2 single point on a slab in our DFT code, with a search for lower electronic states, 3 runs (74 to 79 atoms): 23 to 739 s each on 16 vCPUs (AMD EPYC, Intel Xeon).", "a search for a fragment's poses with the learned potential PET-MAD (71 atoms): 361 s on 16 vCPUs (Intel Xeon).", "a search for a step's saddles with the learned potential PET-MAD, 2 runs (71 to 79 atoms): 892 to 1,162 s each on 16 vCPUs (Intel Xeon).", "a search for a fragment's poses among spectators with the learned potential PET-MAD (79 atoms): 472 s on 16 vCPUs (AMD EPYC).", "rev-vdW-DF2 search for a saddle and its ends in our DFT code, with the learned potential PET-MAD choosing the steps (79 atoms): 1,028 s on 16 vCPUs (AMD EPYC).", "r²SCAN+rVV10 single point on a slab in our DFT code, with a search for lower electronic states, 2 runs (74 to 79 atoms): 201 to 355 s each on 16 vCPUs (AMD EPYC, Intel Xeon).", "optB88-vdW single point on a slab in our DFT code, with a search for lower electronic states, 2 runs (74 to 79 atoms): 58 to 78 s each on 16 vCPUs (AMD EPYC).", "RPBE single point on a slab in our DFT code, with a search for lower electronic states, 2 runs (74 to 79 atoms): 52 to 65 s each on 16 vCPUs (AMD EPYC).", "rev-vdW-DF2 force constants of an adsorbate by finite differences in our DFT code (79 atoms): 982 s on 16 vCPUs (Intel Xeon)."]}